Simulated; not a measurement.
{"formula": "TaNb3Mo", "space_group": "P-1", "property": "Bader charges", "method": {"name": "r²SCAN, with Bader's analysis of the density", "program": "our DFT code", "known_error": "In our tests on over 100 crystals, our DFT code's and VASP's mean charges of an element differed by 0.01 e in the median, and by about 0.3 e at most, in perchlorates, where our DFT code's match a calculation with all the electrons."}, "notes": ["A Bader charge is not an oxidation state: in a salt it's usually smaller, and in an alloy it also counts how the atoms share the space.", "Our own script averages the atoms' charges, and gives any maximum of the density on a bond between two like atoms of a non-metal or metalloid to those atoms.", "Electrons between the atoms, as in an electride, count as an atom's unless the density has a maximum there.", "The values leave out spin–orbit coupling."], "structure": {"cell": {"a": 5.445, "b": 5.435, "c": 6.479, "alpha": 72.8, "beta": 72.79, "gamma": 84.63}, "sites": [["Ta", "2i", 0.1969, 0.6134, 0.2969], ["Nb", "2i", 0.2018, 0.6095, 0.798], ["Nb", "2i", 0.3858, 0.1983, 0.6038], ["Nb", "2i", 0.3872, 0.1951, 0.1045], ["Mo", "1a", 0, 0, 0], ["Mo", "1b", 0, 0, 0.5]], "relaxed_in": "r²SCAN", "starting_structure": "a calculated one from the Alexandria database"}, "values": {"mean_charges_e": {"Ta": 0.01, "Nb": 0.22, "Mo": -0.66}, "mean_basin_volumes_Å3": {"Ta": 18.3, "Nb": 16.8, "Mo": 18.7}}, "ground_state": {"method": "r²SCAN", "program": "our DFT code", "energy_above_hull_meV_per_atom": 16, "magnetic_order": "none"}, "run_times": {"this_property": ["Our DFT code, r²SCAN single point with Bader charges (10 atoms, 486 k-points): 23 s on 16 vCPUs (AMD EPYC)."]}}